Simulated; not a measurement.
{"formula": "Y4Zn2GaAl", "space_group": "R-3m", "property": "optical response and colour of a metal", "method": {"name": "r²SCAN", "program": "dft", "known_error": "In our tests on 21 metals, its reflectance near 633 nm missed the measured one by 4 percentage points in the median, but by 19 to 28 in copper, TiN and AuAl₂, and in an earlier test by 38 in VN."}, "notes": ["The spectrum is that of independent particles, without local fields or spin–orbit coupling. The free electrons' damping isn't calculated, but taken as 0.1 eV. The transitions between bands are smeared by 0.1 eV, and their lifetimes, which would smooth peaks and dips, are left out.", "A reflectance is a flat surface's at normal incidence, and the colour is that of its mirror reflection in daylight. They and ε are means over polarisations. The film is free-standing and has that mean ε, and the sunlight is AM1.5G. The sphere is far smaller than the wavelength, and a value for a range is a mean over photon energy.", "The lowest plasmon is taken as the first energy at which ε₁ rises through zero with an ε₂ under 2, or under 5 if that zero is sharp. The strongest peak of energy loss can lie far higher. Over 8 eV ε₁ often grazes zero, so the plasmon can be many eV wide, and another zero could have counted. Its energy hasn't been tested against measurement."], "structure": {"cell": {"a": 5.054, "c": 24.806}, "sites": [["Y", "6c", 0, 0, 0.1233], ["Y", "6c", 0, 0, 0.3735], ["Zn", "6c", 0, 0, 0.2462], ["Ga", "3a", 0, 0, 0], ["Al", "3b", 0, 0, 0.5]], "relaxed_in": "r²SCAN", "starting_structure": "a calculated one from the Alexandria database"}, "values": {"unscreened_plasma_energy_of_free_electrons_eV": 3.14, "least_unscreened_plasma_energy_over_polarisations_eV": 3.09, "polarisation_of_plasmon_and_onset": "none, as they are those of the mean ε", "lowest_plasmon_eV": 13.26, "interband_onset_eV": null, "reflectance_percent": {"450 nm": 54, "550 nm": 57, "633 nm": 55, "650 nm": 55}, "permittivity_at_633_nm": {"ε1": 4.1, "ε2": 26}, "interband_ε2": {"0.5 eV": 21, "0.75 eV": 12, "1 eV": 9.3, "1.25 eV": 26, "1.5 eV": 31, "2 eV": 26, "3 eV": 17, "5 eV": 5.1}, "colour_CIELAB": {"L*": 80, "a*": 0, "b*": 1, "C*": 1}, "sunlight_absorbed_by_an_opaque_piece_percent": 45, "daylight_through_a_10_nm_film_percent": 19, "width_of_hyperbolic_range_eV": 0.0, "absorption_of_a_small_sphere_in_water_um2_per_um3": {"400 to 700 nm": 13, "700 to 1350 nm": 3.5}, "mean_interband_ε2_from_800_to_2500_nm": 20}, "ground_state": {"method": "r²SCAN", "program": "dft", "energy_above_hull_meV_per_atom": 14, "magnetic_order": "none"}, "notes_on_the_results": {"notes": ["The free electrons' plasma energy is 3.14 eV (3.2 across c and 3.1 along c). The mean ε₁ first rises through zero at 0.80 eV, but with an ε₂ of 12 that is too damped to count as a plasmon. The lowest zero that is sharp, or has little loss, is the plasmon at 13.26 eV.", "Up to 8 eV, the mean ε₂ of the transitions between bands has local peaks of 32 at 1.4 eV and 6.8 at 6.2 eV. It is already over 1 at 0.3 eV, the lowest energy that is looked at, so no onset is given. A clear window, in which it stays under 1 just above the plasmon, is looked for only where the plasmon lies under 5 eV.", "Between 0.5 and 5 eV, a small sphere of it in water absorbs with its most prominent peak at 0.80 eV, where its cross-section for each volume is 6.7 μm² per μm³ and ε is 0.26 + 11i for the polarisation that absorbs most. By 5 eV that cross-section has risen further, to 104. The sphere's plasmon needs ε₁ near −3.5 and a small ε₂.", "From 5.82 eV to 6.00 eV, ε₁ is negative for one polarisation and positive for another. But to count as hyperbolic it has to be larger in size than ε₂ in both, and no such range is 0.05 eV wide. Within that stretch it comes nearest at 5.88 eV, where ε is −0.13 + 5.0i across c and 0.07 + 5.3i along c."]}, "run_times": {"this_property": ["r²SCAN single point with independent-particle optics (8 atoms, 392 k-points, 72 empty bands, k·p interpolation between the k-points): 6.7 min on 4 vCPUs (AMD EPYC)."]}}